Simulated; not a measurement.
{"material": "amorphous B₁O₁.₀₉N₀.₂₇ on monolayer MoS₂", "family": "amorphous insulators on monolayer channels", "design": {"channel": "MoS2", "host": "B", "guest": null, "share": 0.5, "nitrogen": 0.2}, "what": "one periodic stack of amorphous B₁O₁.₀₉N₀.₂₇ and monolayer MoS₂, with two interfaces", "formula": "Mo12B64H8N18O73S24", "method": "A stack is periodic, with one perfect trigonal prismatic sheet of 12 formula units between the two faces of a film of the insulator. The film was melted and quenched alone by the learned potential PET-MAD, with every mass set to 25 u, and four hydrogens on each face, which extra anions balance (two H₂O in an oxide). Restraints kept it within 21 Å, the anions apart, and each hydrogen on an anion near its face. That potential, with D3's dispersion, laid the sheet on the film and set the stack's height. Then r²SCAN+rVV10 relaxed its atoms for up to about eight steps at Γ, and r²SCAN at one other k-point lined up the sheet and the film's middle by the potentials at their atoms. The insulator's edges are medians over 6 cells of the glass alone, which PET-MAD quenched and r²SCAN relaxed. They are from PBE0 with 1/ε∞ of exact exchange, in one snapshot of PET-MAD's zero-point and 300 K vibrations. The sheet is cut from the 2H crystal, as r²SCAN+rVV10 relaxes that. Its edges are the free sheet's in HSE06, each moved as spin–orbit coupling moves r²SCAN's. The code is our DFT code, but for the crystal, the spin–orbit shifts and the glass's ε∞, which are VASP's.", "check_against_measurements": {"summary": "This method failed its check, against 20 barriers for holes by photoemission on MoS₂ and WS₂ of one or more layers. A change of insulator was 1.31 eV off (root mean square), where 0.5 was allowed and predicting no change gives 1.28. The values were 1.0 eV off, and the worst, one each of TiO₂ and ZnO, 2.5 eV. Three changes of channel on silica were 0.95 eV off, against 0.57. Six conduction edges by internal photoemission were from 0.4 eV too low to 1.4 eV too high. These figures are from before hydrogen was tethered to the anions in the melt. The channel's gap, which the barrier for electrons subtracts, is unchecked, as are the density, the permittivity and the bonds.", "properties": {}}, "caveats": ["The barriers rest on the dipoles of the film's faces, which the potential and the assumed amount of hydrogen set, and the standard errors leave that out. The potential feels no long-range field, and nothing keeps a film unpolarised. So a stack's barriers are for the film's middle, between faces whose own can differ by 2 eV. An insulator that is grown on a sheet may meet it quite differently, and its screening of the sheet's gap isn't included.", "A stack has a gap if r²SCAN gives it over 0.3 eV at its one k-point. The others are averaged in, and the mean is unsound if they are the majority.", "By our own rule, a cell is partly crystallised if its cations' strongest Bragg peak is over half a perfect crystal's. Glassy ones have 0.15 to 0.4 of it, and some lie between.", "The hybrid's gaps of these glasses can miss those of real films by about 2 eV either way. Silica's is 9.9 eV against a measured 8.9 (Afanas'ev and Stesmans, 2000).", "The quick quench leaves defects in some films, such as molecules of water, or silicon with under four anions."], "this_stack": {"electron_barrier_ev": 3.56, "hole_barrier_ev": 2.724, "r2scan_gap_at_one_k_point_ev": 1.843}, "mean_of_all_stacks": {"electron_barrier_ev": 3.092, "hole_barrier_ev": 3.188, "percent_with_a_gap": 93.75}, "partly_crystallised": false, "strongest_bragg_peak_of_the_cations": 0.137, "closest_pair_across_without_hydrogen": {"atoms": "S–O", "angstrom": 3.04}, "hydrogens_on_no_anion": 0, "quench_ps": 14.4, "structure_from_learned_potential": {"lattice_angstrom": [[11.0, 0.0, 0.0], [-5.5, 9.526, 0.0], [0.0, 0.0, 27.726]], "sites_fractional": [["Mo", 0.161, 0.6618, 0.0588], ["S", 0.8277, 0.3293, 0.0028], ["S", 0.8284, 0.3293, 0.115], ["Mo", 0.3279, 0.995, 0.0589], ["S", 0.9942, 0.6617, 0.0029], ["S", 0.9951, 0.6626, 0.115], ["Mo", 0.161, 0.1615, 0.0587], ["S", 0.8284, 0.8288, 0.0025], ["S", 0.8277, 0.8284, 0.1146], ["Mo", 0.3262, 0.4939, 0.0581], ["S", 0.9948, 0.1624, 0.0026], ["S", 0.9949, 0.1625, 0.1147], ["Mo", 0.4936, 0.8278, 0.0587], ["S", 0.1601, 0.4951, 0.0024], ["S", 0.1614, 0.4954, 0.1146], ["Mo", 0.4943, 0.3284, 0.0586], ["S", 0.1615, 0.995, 0.0028], ["S", 0.1611, 0.9953, 0.1149], ["Mo", 0.661, 0.6613, 0.0583], ["S", 0.3271, 0.3277, 0.0024], ["S", 0.3269, 0.3287, 0.1145], ["Mo", 0.8285, 0.9955, 0.0586], ["S", 0.4932, 0.6614, 0.0025], ["S", 0.4931, 0.6593, 0.1136], ["Mo", 0.6613, 0.1627, 0.0588], ["S", 0.3279, 0.829, 0.0028], ["S", 0.3277, 0.8283, 0.1149], ["Mo", 0.8283, 0.4954, 0.0591], ["S", 0.4946, 0.1618, 0.0027], ["S", 0.4943, 0.1622, 0.1149], ["Mo", 0.995, 0.8285, 0.0588], ["S", 0.6624, 0.4952, 0.0028], ["S", 0.6609, 0.4956, 0.1149], ["Mo", 0.9944, 0.329, 0.0587], ["S", 0.6611, 0.9959, 0.0029], ["S", 0.6613, 0.995, 0.1145], ["N", 0.3412, 0.3345, 0.6429], ["B", 0.4058, 0.8913, 0.3835], ["N", 0.5692, 0.5941, 0.3614], ["N", 0.158, 0.0051, 0.7718], ["O", 0.4835, 0.7345, 0.6067], ["N", 0.073, 0.177, 0.3318], ["B", 0.7977, 0.3861, 0.2502], ["N", 0.9501, 0.0769, 0.6499], ["O", 0.2494, 0.6526, 0.7258], ["O", 0.7485, 0.2124, 0.5578], ["B", 0.6145, 0.6205, 0.4112], ["B", 0.899, 0.082, 0.7005], ["B", 0.9509, 0.802, 0.5679], ["B", 0.5335, 0.8763, 0.6078], ["B", 0.4176, 0.8541, 0.5321], ["B", 0.5298, 0.4187, 0.7459], ["B", 0.2949, 0.5619, 0.7358], ["O", 0.7459, 0.3413, 0.8241], ["B", 0.3043, 0.213, 0.5155], ["O", 0.2967, 0.1847, 0.8333], ["B", 0.0597, 0.2042, 0.6338], ["B", 0.2265, 0.6536, 0.3409], ["O", 0.2393, 0.1997, 0.2643], ["O", 0.4412, 0.558, 0.5506], ["N", 0.3676, 0.9873, 0.3588], ["O", 0.3018, 0.6384, 0.3038], ["O", 0.319, 0.5345, 0.7814], ["B", 0.4185, 0.6639, 0.565], ["N", 0.3101, 0.7399, 0.3827], ["O", 0.6266, 0.5207, 0.4376], ["O", 0.9927, 0.3306, 0.3662], ["B", 0.1187, 0.6314, 0.8466], ["O", 0.9472, 0.1766, 0.4476], ["B", 0.6537, 0.1563, 0.5214], ["N", 0.9298, 0.7283, 0.2623], ["B", 0.7182, 0.8055, 0.4758], ["N", 0.538, 0.9426, 0.4105], ["O", 0.7791, 0.0873, 0.7059], ["B", 0.4551, 0.0849, 0.3209], ["B", 0.0841, 0.086, 0.3692], ["O", 0.4199, 0.9073, 0.4875], ["B", 0.6217, 0.1187, 0.2609], ["B", 0.0386, 0.4856, 0.2933], ["O", 0.5903, 0.1187, 0.6821], ["O", 0.662, 0.076, 0.4851], ["O", 0.4252, 0.3883, 0.3094], ["B", 0.4673, 0.3398, 0.6618], ["O", 0.8493, 0.8295, 0.6653], ["O", 0.9818, 0.2099, 0.5328], ["O", 0.879, 0.5618, 0.7852], ["O", 0.663, 0.7334, 0.5188], ["O", 0.9927, 0.6049, 0.4915], ["B", 0.8854, 0.029, 0.4328], ["B", 0.5436, 0.9799, 0.4603], ["N", 0.4085, 0.4393, 0.8408], ["O", 0.284, 0.97, 0.8403], ["B", 0.9777, 0.8603, 0.2673], ["B", 0.2627, 0.3909, 0.6679], ["O", 0.9785, 0.9238, 0.5921], ["O", 0.5729, 0.6039, 0.8998], ["O", 0.5485, 0.4297, 0.6974], ["O", 0.9552, 0.7818, 0.4519], ["B", 0.2887, 0.2656, 0.5981], ["O", 0.462, 0.3296, 0.2291], ["O", 0.5608, 0.023, 0.2249], ["O", 0.7418, 0.4755, 0.243], ["O", 0.9681, 0.3803, 0.4894], ["O", 0.4005, 0.3219, 0.7642], ["O", 0.6364, 0.8422, 0.8988], ["O", 0.628, 0.9492, 0.6429], ["O", 0.1945, 0.0659, 0.3523], ["B", 0.7778, 0.5778, 0.7632], ["B", 0.3262, 0.6546, 0.416], ["O", 0.7838, 0.0022, 0.3954], ["B", 0.2304, 0.7412, 0.7559], ["O", 0.8389, 0.6771, 0.5814], ["O", 0.969, 0.4973, 0.4163], ["O", 0.3439, 0.5222, 0.2434], ["N", 0.9921, 0.5002, 0.8481], ["O", 0.5472, 0.188, 0.5208], ["O", 0.0431, 0.8399, 0.7053], ["B", 0.0588, 0.2994, 0.329], ["B", 0.0106, 0.4611, 0.3759], ["B", 0.3657, 0.3135, 0.812], ["O", 0.6386, 0.4946, 0.7763], ["B", 0.5776, 0.6015, 0.5368], ["O", 0.5667, 0.682, 0.2813], ["O", 0.4975, 0.937, 0.5707], ["O", 0.6253, 0.5101, 0.5458], ["O", 0.602, 0.8325, 0.3464], ["B", 0.4694, 0.6546, 0.2466], ["O", 0.3571, 0.2472, 0.5618], ["O", 0.5635, 0.3694, 0.3699], ["O", 0.2537, 0.8653, 0.7349], ["O", 0.7409, 0.3106, 0.6324], ["B", 0.6131, 0.2274, 0.6533], ["O", 0.3266, 0.5648, 0.4417], ["B", 0.6018, 0.398, 0.4167], ["B", 0.997, 0.7301, 0.4895], ["B", 0.4011, 0.5552, 0.82], ["O", 0.6105, 0.3006, 0.445], ["N", 0.006, 0.0068, 0.41], ["B", 0.9751, 0.4903, 0.4653], ["N", 0.0788, 0.5691, 0.3384], ["O", 0.8061, 0.6786, 0.7297], ["B", 0.7554, 0.5459, 0.5629], ["B", 0.2506, 0.5107, 0.2779], ["B", 0.6564, 0.9663, 0.8872], ["N", 0.1066, 0.3979, 0.287], ["B", 0.7608, 0.325, 0.5833], ["B", 0.1219, 0.1301, 0.2896], ["O", 0.325, 0.4976, 0.6991], ["O", 0.3866, 0.2278, 0.4776], ["O", 0.1663, 0.9088, 0.4131], ["B", 0.0859, 0.1872, 0.54], ["B", 0.0405, 0.9026, 0.426], ["B", 0.5597, 0.7084, 0.8793], ["O", 0.7352, 0.247, 0.2492], ["B", 0.8685, 0.4625, 0.8189], ["O", 0.1662, 0.1699, 0.5073], ["O", 0.1196, 0.3269, 0.659], ["O", 0.1395, 0.2115, 0.5902], ["O", 0.7952, 0.4475, 0.5615], ["O", 0.5173, 0.3693, 0.9052], ["O", 0.6507, 0.7437, 0.4329], ["O", 0.574, 0.0804, 0.3069], ["B", 0.6485, 0.9246, 0.3859], ["N", 0.9391, 0.492, 0.2627], ["B", 0.5782, 0.7061, 0.3305], ["O", 0.5024, 0.2481, 0.6434], ["N", 0.1948, 0.7224, 0.8053], ["B", 0.8801, 0.5875, 0.2577], ["O", 0.4762, 0.6878, 0.8402], ["O", 0.0368, 0.8132, 0.531], ["B", 0.2425, 0.9869, 0.3748], ["B", 0.5173, 0.2408, 0.4817], ["B", 0.6678, 0.053, 0.6761], ["B", 0.2373, 0.8298, 0.843], ["O", 0.021, 0.9915, 0.2716], ["B", 0.4983, 0.4672, 0.8825], ["O", 0.427, 0.1711, 0.2948], ["O", 0.4885, 0.7459, 0.211], ["B", 0.9247, 0.9395, 0.6342], ["B", 0.0684, 0.0532, 0.7571], ["B", 0.1509, 0.8986, 0.7375], ["B", 0.9601, 0.2512, 0.486], ["B", 0.2495, 0.0529, 0.8145], ["O", 0.8247, 0.9368, 0.4757], ["B", 0.5189, 0.4498, 0.3449], ["O", 0.3483, 0.7106, 0.537], ["O", 0.6816, 0.0844, 0.8761], ["N", 0.195, 0.7367, 0.8837], ["B", 0.3818, 0.2649, 0.2808], ["N", 0.9804, 0.0838, 0.7399], ["B", 0.9, 0.7825, 0.7011], ["H", 0.5637, 0.396, 0.2335], ["H", 0.5589, 0.8417, 0.2182], ["H", 0.419, 0.3818, 0.2165], ["H", 0.5946, 0.0622, 0.1933], ["H", 0.9709, 0.447, 0.8796], ["H", 0.169, 0.7469, 0.9176], ["H", 0.4591, 0.2755, 0.893], ["H", 0.7412, 0.2684, 0.845]]}, "structure_after_r2scan": {"lattice_angstrom": [[11.0, 0.0, 0.0], [-5.5, 9.526, 0.0], [0.0, 0.0, 27.726]], "sites_fractional": [["Mo", 0.1619, 0.6322, 0.0658], ["S", 0.8284, 0.2993, 0.0092], ["S", 0.8285, 0.2982, 0.122], ["Mo", 0.3284, 0.9654, 0.0657], ["S", 0.9948, 0.632, 0.0098], ["S", 0.995, 0.6322, 0.1223], ["Mo", 0.1615, 0.1319, 0.0655], ["S", 0.8288, 0.7986, 0.0092], ["S", 0.8279, 0.7988, 0.122], ["Mo", 0.3279, 0.465, 0.0653], ["S", 0.9953, 0.1323, 0.009], ["S", 0.9949, 0.1319, 0.1218], ["Mo", 0.4944, 0.7981, 0.0657], ["S", 0.1614, 0.4658, 0.0091], ["S", 0.1619, 0.4651, 0.122], ["Mo", 0.495, 0.299, 0.0654], ["S", 0.1616, 0.965, 0.0093], ["S", 0.1619, 0.9658, 0.1221], ["Mo", 0.6617, 0.6319, 0.0654], ["S", 0.3279, 0.2982, 0.0091], ["S", 0.3278, 0.2986, 0.1217], ["Mo", 0.8288, 0.9654, 0.0653], ["S", 0.4947, 0.6321, 0.0092], ["S", 0.4943, 0.6305, 0.1215], ["Mo", 0.6616, 0.1325, 0.0653], ["S", 0.3281, 0.7987, 0.0093], ["S", 0.3284, 0.7988, 0.1221], ["Mo", 0.8281, 0.4653, 0.0659], ["S", 0.4946, 0.1322, 0.0091], ["S", 0.4953, 0.1326, 0.122], ["Mo", 0.995, 0.7989, 0.0659], ["S", 0.6625, 0.4658, 0.0095], ["S", 0.661, 0.4652, 0.1219], ["Mo", 0.9951, 0.2988, 0.0655], ["S", 0.6613, 0.9652, 0.0092], ["S", 0.6622, 0.9656, 0.1211], ["N", 0.3119, 0.3161, 0.6481], ["B", 0.4239, 0.9313, 0.3783], ["N", 0.5879, 0.6184, 0.3632], ["N", 0.1248, 0.9858, 0.7757], ["O", 0.5275, 0.7159, 0.588], ["N", 0.0917, 0.2199, 0.3308], ["B", 0.7944, 0.4274, 0.2478], ["N", 0.9386, 0.07, 0.6478], ["O", 0.2285, 0.6367, 0.7326], ["O", 0.7324, 0.1971, 0.5651], ["B", 0.6322, 0.6445, 0.4127], ["B", 0.8788, 0.0676, 0.6972], ["B", 0.9731, 0.8136, 0.566], ["B", 0.5434, 0.8448, 0.5984], ["B", 0.4294, 0.8362, 0.524], ["B", 0.5077, 0.3952, 0.7505], ["B", 0.2647, 0.5391, 0.7434], ["O", 0.7276, 0.2879, 0.7916], ["B", 0.3126, 0.2426, 0.5173], ["O", 0.2626, 0.1602, 0.8392], ["B", 0.042, 0.2011, 0.6322], ["B", 0.2328, 0.7008, 0.3327], ["O", 0.2529, 0.2341, 0.2626], ["O", 0.5072, 0.5638, 0.5253], ["N", 0.3912, 0.0335, 0.3553], ["O", 0.294, 0.6878, 0.2905], ["O", 0.2803, 0.5042, 0.7893], ["B", 0.4704, 0.6548, 0.544], ["N", 0.3266, 0.783, 0.3729], ["O", 0.6431, 0.543, 0.4392], ["O", 0.0176, 0.3756, 0.3675], ["B", 0.0566, 0.5908, 0.8443], ["O", 0.9503, 0.2039, 0.4457], ["B", 0.6503, 0.1542, 0.5248], ["N", 0.943, 0.7689, 0.2645], ["B", 0.7597, 0.8289, 0.4743], ["N", 0.5513, 0.9744, 0.4078], ["O", 0.7549, 0.0674, 0.6997], ["B", 0.4754, 0.125, 0.3158], ["B", 0.1077, 0.1317, 0.3684], ["O", 0.4235, 0.9053, 0.4841], ["B", 0.6634, 0.1553, 0.2601], ["B", 0.0391, 0.5196, 0.2933], ["O", 0.5494, 0.0607, 0.67], ["O", 0.6627, 0.078, 0.4882], ["O", 0.4338, 0.4158, 0.3119], ["B", 0.4253, 0.3024, 0.6694], ["O", 0.8427, 0.8229, 0.6616], ["O", 0.9863, 0.2448, 0.5305], ["O", 0.8539, 0.5272, 0.7685], ["O", 0.7471, 0.7452, 0.5143], ["O", 0.9529, 0.6145, 0.4908], ["B", 0.9025, 0.0581, 0.4311], ["B", 0.549, 0.9912, 0.4588], ["N", 0.3867, 0.4176, 0.8462], ["O", 0.2187, 0.9324, 0.849], ["B", 0.9881, 0.9008, 0.268], ["B", 0.235, 0.3755, 0.6725], ["O", 0.9861, 0.9286, 0.5913], ["O", 0.574, 0.5927, 0.8969], ["O", 0.5165, 0.3972, 0.7018], ["O", 0.9732, 0.8101, 0.4426], ["B", 0.2706, 0.262, 0.6007], ["O", 0.4726, 0.3841, 0.229], ["O", 0.6848, 0.0622, 0.2336], ["O", 0.7488, 0.5252, 0.2396], ["O", 0.9355, 0.3916, 0.4862], ["O", 0.3836, 0.2963, 0.7716], ["O", 0.6521, 0.8333, 0.887], ["O", 0.6222, 0.909, 0.638], ["O", 0.2214, 0.1169, 0.3517], ["B", 0.7542, 0.5592, 0.7562], ["B", 0.3414, 0.6887, 0.4024], ["O", 0.7962, 0.0217, 0.3949], ["B", 0.2001, 0.7227, 0.7608], ["O", 0.9022, 0.6829, 0.5855], ["O", 0.0208, 0.5539, 0.4197], ["O", 0.3515, 0.5551, 0.2423], ["N", 0.9393, 0.4545, 0.837], ["O", 0.5502, 0.1945, 0.522], ["O", 0.0205, 0.8219, 0.7085], ["B", 0.0753, 0.3405, 0.3283], ["B", 0.0398, 0.5077, 0.3768], ["B", 0.3413, 0.2893, 0.8184], ["O", 0.6212, 0.485, 0.7771], ["B", 0.6499, 0.6088, 0.5261], ["O", 0.5681, 0.699, 0.2836], ["O", 0.4904, 0.9049, 0.5672], ["O", 0.6905, 0.5198, 0.5448], ["O", 0.6114, 0.8527, 0.3476], ["B", 0.4782, 0.6869, 0.2481], ["O", 0.3515, 0.2574, 0.5657], ["O", 0.5651, 0.3857, 0.373], ["O", 0.2289, 0.85, 0.7412], ["O", 0.6676, 0.2873, 0.6329], ["B", 0.5525, 0.1772, 0.6534], ["O", 0.3393, 0.5895, 0.4228], ["B", 0.6097, 0.4164, 0.4191], ["B", 0.9916, 0.7537, 0.4836], ["B", 0.3745, 0.53, 0.8248], ["O", 0.6199, 0.3201, 0.4481], ["N", 0.0283, 0.0468, 0.4084], ["B", 0.9682, 0.5148, 0.4648], ["N", 0.0871, 0.6075, 0.3369], ["O", 0.777, 0.6649, 0.7254], ["B", 0.8138, 0.5511, 0.5679], ["B", 0.2501, 0.5504, 0.272], ["B", 0.6725, 0.9535, 0.8706], ["N", 0.1108, 0.4364, 0.2852], ["B", 0.7439, 0.3086, 0.5917], ["B", 0.1356, 0.1695, 0.2883], ["O", 0.294, 0.4727, 0.7071], ["O", 0.4003, 0.2562, 0.4817], ["O", 0.1919, 0.9528, 0.4105], ["B", 0.0898, 0.2206, 0.5374], ["B", 0.0631, 0.941, 0.4217], ["B", 0.5591, 0.6941, 0.8749], ["O", 0.7183, 0.2889, 0.2422], ["B", 0.838, 0.4182, 0.7989], ["O", 0.1819, 0.22, 0.5058], ["O", 0.096, 0.3214, 0.6591], ["O", 0.1262, 0.2176, 0.5887], ["O", 0.8361, 0.4437, 0.5796], ["O", 0.5145, 0.3587, 0.9071], ["O", 0.6695, 0.7674, 0.4356], ["O", 0.5879, 0.1079, 0.3014], ["B", 0.6607, 0.9506, 0.385], ["N", 0.9344, 0.5234, 0.2647], ["B", 0.5898, 0.7269, 0.3321], ["O", 0.4332, 0.1869, 0.6578], ["N", 0.1465, 0.6952, 0.8083], ["B", 0.8854, 0.6269, 0.2587], ["O", 0.4591, 0.6667, 0.8409], ["O", 0.0428, 0.8426, 0.5233], ["B", 0.2686, 0.0352, 0.3726], ["B", 0.5267, 0.2586, 0.4845], ["B", 0.6445, 0.0157, 0.668], ["B", 0.1686, 0.7907, 0.8483], ["O", 0.0305, 0.0328, 0.2713], ["B", 0.4892, 0.4523, 0.8841], ["O", 0.4486, 0.2104, 0.2888], ["O", 0.5072, 0.7853, 0.2141], ["B", 0.9215, 0.9356, 0.632], ["B", 0.0404, 0.0375, 0.7581], ["B", 0.1242, 0.8817, 0.7417], ["B", 0.9544, 0.2765, 0.4835], ["B", 0.2055, 0.0261, 0.8209], ["O", 0.8526, 0.9657, 0.4745], ["B", 0.5281, 0.4724, 0.3474], ["O", 0.3897, 0.6966, 0.5195], ["O", 0.6988, 0.0696, 0.8568], ["N", 0.1099, 0.6857, 0.8855], ["B", 0.3956, 0.3014, 0.2794], ["N", 0.955, 0.0676, 0.738], ["B", 0.8808, 0.769, 0.6987], ["H", 0.5748, 0.45, 0.2335], ["H", 0.5811, 0.879, 0.2237], ["H", 0.427, 0.4401, 0.2241], ["H", 0.7344, 0.1014, 0.2039], ["H", 0.9067, 0.3872, 0.8652], ["H", 0.0679, 0.6832, 0.918], ["H", 0.4472, 0.2619, 0.9007], ["H", 0.7232, 0.2143, 0.8122]]}, "definitions": "The barrier for holes is the channel's valence edge less the insulator's, and that for electrons is the insulator's conduction edge less the channel's. By our own rule, the glass's valence edge passes over one filled level for every 20 anions, which in oxides usually puts it 0.2 to 0.7 eV under the highest, and with nitrogen can put it further. Its conduction edge passes over up to as many empty levels that are spread over fewer than ten atoms.", "run_times": ["r²SCAN and HSE06 on the channel in our DFT code, 2 runs (3 to 12 atoms): 8 to 30 s each on 16 vCPUs (AMD EPYC, Intel Xeon).", "melt, quench and vibrations of the glass with PET-MAD, 6 runs (137 atoms): 1,628 to 3,449 s each on 4 vCPUs (AMD EPYC, Intel Xeon).", "r²SCAN relaxation of the glass in our DFT code, 6 runs (137 atoms): 357 to 791 s each on 16 vCPUs (AMD EPYC, Intel Xeon).", "levels of the glass in our DFT code, once with HSE06 and twice with dielectric-dependent PBE0, 6 runs (137 atoms): 206 to 301 s each on 16 vCPUs (AMD EPYC).", "melt and quench of the film with PET-MAD, 16 runs (163 atoms): 1,850 to 3,178 s each on 4 vCPUs (AMD EPYC).", "relaxation of the sheet on the film with PET-MAD and D3, 16 runs (199 atoms): 278 to 2,195 s each on 4 vCPUs (AMD EPYC, Intel Xeon).", "r²SCAN+rVV10 relaxation of the stack in our DFT code, 16 runs (199 atoms): 59 to 230 s each on 16 vCPUs (AMD EPYC, Intel Xeon)."]}